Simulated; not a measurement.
{"formula": "LaTiSbO6", "space_group": "P312", "property": "electric field gradients and quadrupole couplings", "method": {"name": "r²SCAN", "program": "dft", "known_error": "In our tests on 74 crystals, 83 quadrupole couplings of various elements lay typically 10% from the measured ones, and within 25% four times in five, though small ones can be far off."}, "notes": ["The gradients are for atoms at rest. Vzz is the tensor's principal value of largest size. A coupling is the size of eQVzz/h, for the isotope's tabulated quadrupole moment Q (Stone, IAEA, INDC(NDS)-0833, 2021).", "Spin–orbit coupling is left out, which can move the gradients at and beside Sb. In our tests it moved some heavy elements' by next to nothing, and Bi's in Bi₂Se₃ by over half.", "The remaining notes are on the crystal's structure and ground state.", "In a wide-gap oxide of Ti, V, Nb, Ta, Mo or W, the gap in r²SCAN is typically 0 to 15% below the measured edge of absorption, by our tests."], "caution": "The crystal's structure or ground state is in some doubt; see the notes after the results.", "structure": {"cell": {"a": 5.225, "c": 5.187}, "sites": [["La", "1a", 0, 0, 0], ["Ti", "1d", "1/3", "2/3", 0.5], ["Sb", "1f", "2/3", "1/3", 0.5], ["O", "6l", 0.0019, 0.3754, 0.289]], "relaxed_in": "r²SCAN", "starting_structure": "a calculated one from the Materials Project"}, "values": {"sites": {"La": {"Vzz_1e21_V_per_m2": -6.26, "asymmetry": 0.0, "isotope": "139La", "quadrupole_coupling_size_MHz": 31.2, "highest_NQR_line_MHz": 6.68}, "Ti": {"Vzz_1e21_V_per_m2": 1.18, "asymmetry": 0.0, "isotope": "49Ti", "quadrupole_coupling_size_MHz": 7.04, "highest_NQR_line_MHz": 1.51}, "Sb": {"Vzz_1e21_V_per_m2": 1.67, "asymmetry": 0.0, "Vzz_axis": "along c", "isotope": "121Sb", "quadrupole_coupling_size_MHz": 21.9, "highest_NQR_line_MHz": 6.56}, "O": {"Vzz_1e21_V_per_m2": 5.99, "asymmetry": 0.37, "isotope": "17O", "quadrupole_coupling_size_MHz": 3.71, "highest_NQR_line_MHz": 1.08}}}, "ground_state": {"method": "r²SCAN", "program": "dft", "energy_above_hull_meV_per_atom": 8, "magnetic_order": "none"}, "notes_on_the_results": {"notes": ["By Löwdin's projections, Sb's p orbital along the axis of Vzz holds 0.58 electrons, and the two across it 0.59 each on average. These counts move charge from anions to cations, so they compare only between sites with like neighbours, and to about 0.03 electron. In our tests an imbalance of under 0.2 electron followed the gradient poorly.", "The remaining notes are on the crystal's structure and ground state.", "The crystal lies 8 meV per atom above another structure of this formula, one built by analogy with a form of LaTiTaO₆, in space group Pna2_1."]}, "run_times": {"this_property": ["r²SCAN single point with electric field gradients (9 atoms, 7×7×7 k-mesh): 10 s on 4 vCPUs (AMD EPYC).", "r²SCAN single point (9 atoms, 7×7×7 k-mesh): 12 s on 4 vCPUs (AMD EPYC).", "Together these used 88 vCPU-seconds."]}}